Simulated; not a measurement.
{"formula": "Ca2Fe2O5", "space_group": "Pnma", "property": "the elastic constants, and the bulk, shear and Young's moduli, in HSE06+D3", "method": {"name": "small strains in HSE06, starting from the crystal as relaxed in HSE06+D3", "program": "dft", "run_in": "HSE06+D3", "as_run": ["The DFT code strained the relaxed crystal in HSE06+D3. Its stresses aren't corrected for its coarse k-mesh, since r²SCAN may not hold this insulator's state."], "in_general": "The crystal is relaxed in HSE06, with D3 dispersion if its ground state is in HSE06+D3 or has layers, chains or molecules, and strained slightly along each independent direction, in its magnetic order. Each cell's atoms are relaxed on a coarse k-mesh, and r²SCAN's change of stress on a fine one corrects for that, except in magnetic, correlated or nearly gapless insulators. The moduli are Hill's means at 0 K. The DFT code relaxes the crystal and each strained cell's atoms, and gives the stresses. Our own scripts combine them and fit the constants."}, "notes": ["The DFT code strained the relaxed crystal in HSE06+D3. Its stresses aren't corrected for its coarse k-mesh, since r²SCAN may not hold this insulator's state."], "structure": {"cell": {"a": 5.393, "b": 14.564, "c": 5.55}, "sites": [["Ca", "8d", 0.0257, 0.1082, 0.4777], ["Fe", "4a", 0, 0, 0], ["Fe", "4c", 0.0541, 0.25, 0.9355], ["O", "4c", 0.4012, 0.25, 0.8734], ["O", "8d", 0.0288, 0.6407, 0.9235], ["O", "8d", 0.2315, 0.5177, 0.2684]], "relaxed_in": "HSE06+D3", "starting_structure": "a measured one from the Crystallography Open Database"}, "values": {"bulk_modulus_in_HSE06+D3_in_GPa": 145, "shear_modulus_in_HSE06+D3_in_GPa": 64, "Young's_modulus_in_HSE06+D3_in_GPa": 166}, "notes_on_the_results": {"notes": ["Elastic constants in GPa (atoms relaxed under strains of about 1%, x along a and y in the plane of a and b): C₁₁ = 222, C₁₂ = 98.4, C₁₃ = 101, C₂₂ = 216, C₂₃ = 114, C₃₃ = 241, C₄₄ = 72.3, C₅₅ = 56.3, C₆₆ = 69.0.", "A polycrystal, by Hill's mean: bulk modulus 145 GPa, shear modulus 63.6 GPa, Young's modulus 166 GPa, Poisson's ratio 0.31."]}, "run_times": {"this_calculation": ["HSE06+D3 relaxation in a fixed cell for the elastic constants, 7 runs (36 atoms, 12 k-points, spin-polarised): from 17 min to 29 min (both of those: 6 steps) on 16 vCPUs (AMD EPYC), summing to 2.5 h."]}}